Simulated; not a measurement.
{"material": "β-Al₀.₂₅In₀.₂₅Ga₁.₅O₃/β-Ga₂O₃ on β-Al₀.₂₅In₀.₂₅Ga₁.₅O₃(001)", "family": "junctions of β-Ga₂O₃'s alloys", "design": {"substrate": "beta-Al0.25In0.25Ga1.5O3", "face": "001", "first": "beta-Al0.25In0.25Ga1.5O3", "second": "beta-Ga2O3"}, "junction": "β-Al₀.₂₅In₀.₂₅Ga₁.₅O₃/β-Ga₂O₃ on β-Al₀.₂₅In₀.₂₅Ga₁.₅O₃(001)", "structure": "β-gallia", "substrate": "β-Al₀.₂₅In₀.₂₅Ga₁.₅O₃", "face": "(001)", "method": {"program": "dft", "version": "0.2.0 for most permittivities and relaxations of superlattices", "settings": "PAW at 520 eV. Each layer is relaxed in r²SCAN as a strained bulk crystal. Its band edges are those of a dielectric-dependent hybrid, which is PBE0 with its share of exact exchange set once to the inverse of the layer's electronic permittivity in r²SCAN. r²SCAN adds the shifts from a finer k-mesh and from spin–orbit coupling. The potentials at the atoms of an r²SCAN superlattice line up the two layers, whose middles are held while the interfaces relax, and the barriers are the mean of its two interfaces'."}, "check_against_measurements": {"summary": "The barrier for electrons was compared with 10 measured junctions of β-(Al,Ga)₂O₃ on β-Ga₂O₃ (Bhuiyan et al., 2020, 2021 and 2023; Wakabayashi et al., 2018), each a valence offset from photoemission plus measured gaps, with up to 52% Al, which was rounded to eighths. Its mean error was 0.07 eV in a value and 0.12 eV in a change between two junctions, but nine of the ten come from one laboratory and are uncertain by 0.15 to 0.2 eV, and four are on (100), which isn't offered here since its calculated value depends by up to 0.2 eV on where the alloy's cell is cut. The barrier for holes, on which the type of alignment rests, failed its check, and the face's effect, alloys with In or more Al, other substrates and the gaps are unchecked.", "properties": {"barrier for electrons": {"bar": "met", "least_change_taken_as_resolved": "0.2 eV"}}, "failed": {"barrier for holes": "an error in a change of 0.133 eV, against a bar of 0.06 and 0.125 for predicting no change"}}, "warnings": "An alloy is one small ordered cell, the interfaces are undoped, and the atoms don't vibrate. Whether a layer could be grown, or would relax its strain, separate or take another structure, is untested.", "definitions": "The barrier for electrons is the second layer's conduction edge less the first's, and that for holes is the first's valence edge less the second's. Of the four methods, the last is the result, and the only one that the check against measurements speaks of. The substrate only sets the lattice in the plane. Strain is positive under tension, against a lattice that in an alloy is interpolated linearly between calculated ones.", "barriers_from_the_first_layer_into_the_second_eV": {"r²SCAN": {"electrons": -0.043, "holes": 0.043}, "HSE06": {"electrons": -0.016, "holes": 0.046}, "dielectric-dependent hybrid": {"electrons": -0.038, "holes": 0.006}, "that hybrid with spin–orbit coupling": {"electrons": -0.038, "holes": 0.006}}, "calculated_alignment": "between straddling and staggered, as one barrier is under 0.1 eV", "layers": [{"material": "β-Al₀.₂₅In₀.₂₅Ga₁.₅O₃", "is_an_ordered_model_of_an_alloy": true, "strains_along_the_cell_vectors_in_the_plane_percent": [0.0, 0.0], "principal_strains_in_the_plane_percent": [0.0, 0.0], "strain_along_the_growth_percent": 0.16, "mean_bonds_A": {"In–O": 2.14, "Al–O": 1.955, "Ga–O": 2.011, "Ga–O in tetrahedra": 1.848}, "electronic_permittivity_r2scan": 3.71, "share_of_exact_exchange": 0.27, "orbitals_of_the_edges_r2scan": {"valence": {"O 2p": 0.985, "Ga 3d": 0.011}, "conduction": {"O 2s": 0.302, "O 2p": 0.036, "In 5s": 0.122, "Al 3s": 0.038, "Ga 4s": 0.487, "Ga 4p": 0.013}}, "gap_eV": {"r²SCAN": 2.893, "HSE06": 4.008, "dielectric-dependent hybrid": 4.928, "that hybrid with spin–orbit coupling": 4.929}, "structure_before_relaxing_A": {"symbols": ["O", "O", "O", "O", "O", "O", "O", "O", "O", "O", "O", "O", "In", "Al", "Ga", "Ga", "Ga", "Ga", "Ga", "Ga"], "cell": [[12.38, 0.0, 0.0], [0.0, 3.07, 0.0], [-1.348384, 0.0, 5.68015]], "positions": [[1.894378, 0.0, 0.624816], [8.084378, 1.535, 0.624816], [5.793945, 0.0, 1.459799], [11.983945, 1.535, 1.459799], [9.649016, 0.0, 2.482226], [3.459016, 1.535, 2.482226], [1.3826, 0.0, 3.197924], [7.5726, 1.535, 3.197924], [5.23767, 0.0, 4.220351], [-0.95233, 1.535, 4.220351], [9.137238, 0.0, 5.055333], [2.947238, 1.535, 5.055333], [7.747407, 0.0, 1.783567], [1.557407, 1.535, 1.783567], [3.284208, 0.0, 3.896583], [9.474208, 1.535, 3.896583], [10.989381, 0.0, 1.164431], [4.799381, 1.535, 1.164431], [0.042234, 0.0, 4.515719], [6.232234, 1.535, 4.515719]]}, "structure_after_relaxing_A": {"symbols": ["O", "O", "O", "O", "O", "O", "O", "O", "O", "O", "O", "O", "In", "Al", "Ga", "Ga", "Ga", "Ga", "Ga", "Ga"], "cell": [[12.38, 0.0, 0.0], [0.0, 3.07, 0.0], [-1.350723, 0.0, 5.689154]], "positions": [[1.855267, 0.0, 0.689841], [8.114694, 1.535, 0.459941], [5.616814, 0.0, 1.367651], [12.089455, 1.535, 1.506473], [9.784693, -0.0, 2.576974], [3.341977, 1.535, 2.42601], [1.357458, 0.0, 3.165947], [7.619156, 1.535, 3.327483], [5.161015, -0.0, 4.138998], [-0.874483, 1.535, 4.291693], [9.281339, -0.0, 5.152354], [2.883675, 1.535, 4.986502], [7.722464, 0.0, 1.797744], [1.530525, 1.535, 1.805012], [3.231987, -0.0, 3.832072], [9.588934, 1.535, 4.002942], [11.103322, -0.0, 1.247394], [4.640288, 1.535, 1.086315], [0.102582, -0.0, 4.574603], [6.141607, 1.535, 4.45559]]}}, {"material": "β-Ga₂O₃", "is_an_ordered_model_of_an_alloy": false, "strains_along_the_cell_vectors_in_the_plane_percent": [1.03, 1.02], "principal_strains_in_the_plane_percent": [1.02, 1.03], "strain_along_the_growth_percent": -0.62, "mean_bonds_A": {"Ga–O": 2.007, "Ga–O in tetrahedra": 1.85}, "electronic_permittivity_r2scan": 3.79, "share_of_exact_exchange": 0.264, "orbitals_of_the_edges_r2scan": {"valence": {"O 2p": 0.986, "Ga 3d": 0.012}, "conduction": {"O 2s": 0.315, "O 2p": 0.009, "Ga 4s": 0.666, "Ga 4p": 0.009}}, "gap_eV": {"r²SCAN": 2.893, "HSE06": 4.038, "dielectric-dependent hybrid": 4.896, "that hybrid with spin–orbit coupling": 4.896}, "structure_before_relaxing_A": {"symbols": ["O", "O", "O", "O", "O", "O", "O", "O", "O", "O", "O", "O", "Ga", "Ga", "Ga", "Ga", "Ga", "Ga", "Ga", "Ga"], "cell": [[12.38, 0.0, 0.0], [0.0, 3.07, 0.0], [-1.378174, 0.0, 5.606695]], "positions": [[1.891101, 0.0, 0.616736], [8.081101, 1.535, 0.616736], [5.786289, 0.0, 1.440921], [11.976289, 1.535, 1.440921], [9.635998, 0.0, 2.450126], [3.445998, 1.535, 2.450126], [1.365828, 0.0, 3.156569], [7.555828, 1.535, 3.156569], [5.215537, 0.0, 4.165774], [-0.974463, 1.535, 4.165774], [9.110725, 0.0, 4.989958], [2.920725, 1.535, 4.989958], [7.738053, 0.0, 1.760502], [1.548053, 1.535, 1.760502], [3.263773, 0.0, 3.846193], [9.453773, 1.535, 3.846193], [10.983274, 0.0, 1.149372], [4.793274, 1.535, 1.149372], [0.018552, 0.0, 4.457322], [6.208552, 1.535, 4.457322]]}, "structure_after_relaxing_A": {"symbols": ["O", "O", "O", "O", "O", "O", "O", "O", "O", "O", "O", "O", "Ga", "Ga", "Ga", "Ga", "Ga", "Ga", "Ga", "Ga"], "cell": [[12.38, 0.0, 0.0], [0.0, 3.07, 0.0], [-1.393888, 0.0, 5.606156]], "positions": [[1.854858, 0.0, 0.607757], [8.044858, 1.535, 0.607757], [5.790825, 0.0, 1.445993], [11.980825, 1.535, 1.445993], [9.61976, 0.0, 2.438376], [3.42976, 1.535, 2.438376], [1.366352, 0.0, 3.16778], [7.556352, 1.535, 3.16778], [5.195288, 0.0, 4.160163], [-0.994712, 1.535, 4.160163], [9.131255, 0.0, 4.998399], [2.941255, 1.535, 4.998399], [7.718134, 0.0, 1.758365], [1.528134, 1.535, 1.758365], [3.267978, 0.0, 3.84779], [9.457978, 1.535, 3.84779], [10.99381, 0.0, 1.166445], [4.80381, 1.535, 1.166445], [-0.007698, 0.0, 4.439711], [6.182302, 1.535, 4.439711]]}}], "superlattice": {"thicknesses_A": {"β-Al₀.₂₅In₀.₂₅Ga₁.₅O₃": 14.2, "β-Ga₂O₃": 14.0}, "atoms_held": [1, 4, 7, 10, 13, 16, 19, 21, 23, 25, 26, 28, 31, 34, 37, 39, 41, 44, 46, 48, 51, 53, 54, 56, 58, 60, 63, 66, 69, 72, 75, 78, 80, 82, 85, 88, 91, 93, 95, 98], "structure_before_relaxing_A": {"symbols": ["O", "O", "O", "O", "O", "O", "O", "O", "O", "O", "O", "O", "O", "O", "O", "O", "O", "O", "O", "O", "O", "O", "O", "O", "O", "O", "O", "O", "O", "O", "In", "In", "In", "Al", "Al", "Al", "Ga", "Ga", "Ga", "Ga", "Ga", "Ga", "Ga", "Ga", "Ga", "Ga", "Ga", "Ga", "Ga", "Ga", "O", "O", "O", "O", "O", "O", "O", "O", "O", "O", "O", "O", "O", "O", "O", "O", "O", "O", "O", "O", "O", "O", "O", "O", "O", "O", "O", "O", "O", "O", "Ga", "Ga", "Ga", "Ga", "Ga", "Ga", "Ga", "Ga", "Ga", "Ga", "Ga", "Ga", "Ga", "Ga", "Ga", "Ga", "Ga", "Ga", "Ga", "Ga"], "cell": [[12.38, 0.0, 0.0], [0.0, 3.07, 0.0], [5.518473, 0.0, 28.238275]], "positions": [[1.855267, 0.0, 0.689841], [12.884544, 0.0, 6.378995], [11.533821, 0.0, 12.068149], [8.114694, 1.535, 0.459941], [6.763971, 1.535, 6.149095], [5.413248, 1.535, 11.838249], [5.616814, 0.0, 1.367651], [4.266091, 0.0, 7.056805], [2.915368, 0.0, 12.745959], [12.089455, 1.535, 1.506473], [10.738732, 1.535, 7.195627], [9.388009, 1.535, 12.884781], [9.784693, 0.0, 2.576974], [8.43397, 0.0, 8.266128], [7.083247, 0.0, 13.955282], [3.341977, 1.535, 2.42601], [1.991254, 1.535, 8.115164], [13.020531, 1.535, 13.804318], [1.357458, 0.0, 3.165947], [12.386735, 0.0, 8.855101], [7.619156, 1.535, 3.327483], [6.268433, 1.535, 9.016637], [5.161015, 0.0, 4.138998], [3.810292, 0.0, 9.828152], [11.505517, 1.535, 4.291693], [10.154794, 1.535, 9.980847], [9.281339, 0.0, 5.152354], [7.930616, 0.0, 10.841508], [2.883675, 1.535, 4.986502], [13.912952, 1.535, 10.675656], [7.722464, 0.0, 1.797744], [6.371741, 0.0, 7.486898], [5.021018, 0.0, 13.176052], [1.530525, 1.535, 1.805012], [12.559802, 1.535, 7.494166], [11.209079, 1.535, 13.18332], [3.231987, 0.0, 3.832072], [1.881264, 0.0, 9.521226], [9.588934, 1.535, 4.002942], [8.238211, 1.535, 9.692096], [11.103322, 0.0, 1.247394], [9.752599, 0.0, 6.936548], [8.401876, 0.0, 12.625702], [4.640288, 1.535, 1.086315], [3.289565, 1.535, 6.775469], [14.318842, 1.535, 12.464623], [12.482582, 0.0, 4.574603], [11.131859, 0.0, 10.263757], [6.141607, 1.535, 4.45559], [4.790884, 1.535, 10.144744], [10.161106, 0.0, 17.63372], [8.767218, 0.0, 23.239876], [3.971106, 1.535, 17.63372], [14.957218, 1.535, 23.239876], [14.097073, 0.0, 18.471956], [12.703185, 0.0, 24.078112], [7.907073, 1.535, 18.471956], [6.513185, 1.535, 24.078112], [5.546008, 0.0, 19.464339], [16.53212, 0.0, 25.070495], [11.736008, 1.535, 19.464339], [10.34212, 1.535, 25.070495], [11.066488, 0.0, 14.587587], [9.6726, 0.0, 20.193743], [8.278712, 0.0, 25.799899], [4.876488, 1.535, 14.587587], [15.8626, 1.535, 20.193743], [14.468712, 1.535, 25.799899], [14.895424, 0.0, 15.57997], [13.501536, 0.0, 21.186126], [12.107648, 0.0, 26.792282], [8.705424, 1.535, 15.57997], [7.311536, 1.535, 21.186126], [5.917648, 1.535, 26.792282], [6.451391, 0.0, 16.418206], [5.057503, 0.0, 22.024362], [16.043615, 0.0, 27.630518], [12.641391, 1.535, 16.418206], [11.247503, 1.535, 22.024362], [9.853615, 1.535, 27.630518], [16.024382, 0.0, 18.784328], [14.630494, 0.0, 24.390484], [9.834382, 1.535, 18.784328], [8.440494, 1.535, 24.390484], [12.968114, 0.0, 15.267597], [11.574226, 0.0, 20.873753], [10.180338, 0.0, 26.479909], [6.778114, 1.535, 15.267597], [5.384226, 1.535, 20.873753], [16.370338, 1.535, 26.479909], [6.920058, 0.0, 18.192408], [5.52617, 0.0, 23.798564], [13.110058, 1.535, 18.192408], [11.71617, 1.535, 23.798564], [9.692438, 0.0, 15.859518], [8.29855, 0.0, 21.465674], [6.904662, 0.0, 27.07183], [3.502438, 1.535, 15.859518], [14.48855, 1.535, 21.465674], [13.094662, 1.535, 27.07183]]}, "structure_after_relaxing_A": {"symbols": ["O", "O", "O", "O", "O", "O", "O", "O", "O", "O", "O", "O", "O", "O", "O", "O", "O", "O", "O", "O", "O", "O", "O", "O", "O", "O", "O", "O", "O", "O", "In", "In", "In", "Al", "Al", "Al", "Ga", "Ga", "Ga", "Ga", "Ga", "Ga", "Ga", "Ga", "Ga", "Ga", "Ga", "Ga", "Ga", "Ga", "O", "O", "O", "O", "O", "O", "O", "O", "O", "O", "O", "O", "O", "O", "O", "O", "O", "O", "O", "O", "O", "O", "O", "O", "O", "O", "O", "O", "O", "O", "Ga", "Ga", "Ga", "Ga", "Ga", "Ga", "Ga", "Ga", "Ga", "Ga", "Ga", "Ga", "Ga", "Ga", "Ga", "Ga", "Ga", "Ga", "Ga", "Ga"], "cell": [[12.38, 0.0, 0.0], [0.0, 3.07, 0.0], [5.518473, 0.0, 28.238275]], "positions": [[1.829888, -0.0, 0.691107], [12.884544, 0.0, 6.378995], [11.547116, 0.0, 12.063944], [8.174697, 1.535, 0.461493], [6.763971, 1.535, 6.149095], [5.396958, 1.535, 11.833237], [5.633465, -0.0, 1.415168], [4.266091, 0.0, 7.056805], [2.888721, -0.0, 12.739312], [12.075572, 1.535, 1.49313], [10.738732, 1.535, 7.195627], [9.396543, 1.535, 12.879541], [9.791686, 0.0, 2.583053], [8.43397, 0.0, 8.266128], [7.058902, 0.0, 13.903881], [3.334593, 1.535, 2.431061], [1.991254, 1.535, 8.115164], [13.021072, 1.535, 13.822], [1.352019, -0.0, 3.164856], [12.386735, 0.0, 8.855101], [7.620859, 1.535, 3.327587], [6.268433, 1.535, 9.016637], [5.155211, -0.0, 4.153684], [3.810292, 0.0, 9.828152], [11.506627, 1.535, 4.296098], [10.154794, 1.535, 9.980847], [9.281339, 0.0, 5.152354], [7.928448, 0.0, 10.834286], [2.883675, 1.535, 4.986502], [13.904188, 1.535, 10.672936], [7.739795, 0.0, 1.790198], [6.371741, 0.0, 7.486898], [4.979392, -0.0, 13.158805], [1.517335, 1.535, 1.805411], [12.559802, 1.535, 7.494166], [11.223686, 1.535, 13.175938], [3.228587, -0.0, 3.83357], [1.881264, 0.0, 9.521226], [9.58911, 1.535, 4.001153], [8.238211, 1.535, 9.692096], [11.087467, -0.0, 1.230304], [9.752599, 0.0, 6.936548], [8.40406, 0.0, 12.607966], [4.662882, 1.535, 1.12507], [3.289565, 1.535, 6.775469], [14.298328, 1.535, 12.462772], [12.482582, 0.0, 4.574603], [11.134298, 0.0, 10.257612], [6.141607, 1.535, 4.45559], [4.789029, 1.535, 10.135572], [10.184393, 0.0, 17.641173], [8.767218, 0.0, 23.239876], [3.953142, 1.535, 17.636378], [14.957218, 1.535, 23.239876], [14.097073, 0.0, 18.471956], [12.709256, 0.0, 24.084621], [7.907073, 1.535, 18.471956], [6.508112, 1.535, 24.062622], [5.546008, 0.0, 19.464339], [16.547524, 0.0, 25.089583], [11.736008, 1.535, 19.464339], [10.333024, 1.535, 25.053855], [11.048428, 0.0, 14.541213], [9.6726, 0.0, 20.193743], [8.259159, -0.0, 25.790347], [4.883037, 1.535, 14.692314], [15.8626, 1.535, 20.193743], [14.493094, 1.535, 25.789845], [14.867163, 0.0, 15.531722], [13.501536, 0.0, 21.186126], [12.069751, -0.0, 26.774745], [8.749301, 1.535, 15.612214], [7.311536, 1.535, 21.186126], [5.958183, 1.535, 26.813051], [6.485466, 0.0, 16.4347], [5.057503, 0.0, 22.024362], [16.126386, 0.0, 27.68294], [12.638008, 1.535, 16.404257], [11.247503, 1.535, 22.024362], [9.776225, 1.535, 27.583521], [16.024382, 0.0, 18.784328], [14.654646, 0.0, 24.395641], [9.834382, 1.535, 18.784328], [8.421598, 1.535, 24.391012], [12.929988, -0.0, 15.238193], [11.574226, 0.0, 20.873753], [10.149988, -0.0, 26.447936], [6.840482, 1.535, 15.305936], [5.384226, 1.535, 20.873753], [16.405112, 1.535, 26.52362], [6.926934, -0.0, 18.208646], [5.52617, 0.0, 23.798564], [13.102776, 1.535, 18.188854], [11.71617, 1.535, 23.798564], [9.729552, 0.0, 15.864373], [8.29855, 0.0, 21.465674], [6.934139, -0.0, 27.133238], [3.45097, 1.535, 15.883312], [14.48855, 1.535, 21.465674], [13.074873, 1.535, 26.995407]]}}, "run_times": ["r²SCAN relaxation of a strained layer in the DFT code, 2 runs (20 atoms): 14 to 51 s each on 16 vCPUs (AMD EPYC).", "r²SCAN bands and permittivity of a strained layer in the DFT code, 2 runs (20 atoms): 127 to 201 s each on 16 vCPUs (Intel Xeon).", "r²SCAN, HSE06, dielectric-dependent hybrid and spin–orbit levels of a strained layer in the DFT code, 2 runs (20 atoms): 59 to 73 s each on 16 vCPUs (AMD EPYC).", "r²SCAN relaxation of the superlattice (100 atoms): 118 s on 16 vCPUs (Intel Xeon)."]}